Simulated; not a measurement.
{"formula": "InNbSeS", "space_group": "P3m1", "property": "plasma frequency and Fermi velocity", "method": {"name": "r²SCAN", "program": "The DFT code and BoltzTraP2 26.3.1", "known_error": "In our tests on 28 metals, its plasma frequencies missed the measured ones by 13% in the median and were mostly too high, most of all in the magnets Fe and FeSn, at 1.7 and 2.6 times the measured."}, "notes": ["BoltzTraP2 interpolated the bands from 619 irreducible k-points. The sums over the Fermi surface are at 300 K, without spin–orbit coupling. The plasma frequency is Drude's, unscreened. All electrons are taken to have one mean free path λ, which isn't calculated. Correlations that make electrons heavier are left out."], "structure": {"cell": {"a": 3.385, "c": 9.011}, "sites": [["In", "1a", 0, 0, 0], ["Nb", "1b", "1/3", "2/3", 0.4773], ["Se", "1a", 0, 0, 0.6651], ["S", "1a", 0, 0, 0.3079]], "relaxed_in": "r²SCAN", "starting_structure": "a calculated one from the Open Quantum Materials Database"}, "values": {"plasma_frequency_eV": 3.18, "rms_fermi_velocity_1e5_m_per_s": 4.62, "resistivity_times_mean_free_path_1e-16_ohm_m2": 25.4, "lowest_plasma_frequency_eV": 2.59, "highest_plasma_frequency_eV": 3.44, "resistivity_times_mean_free_path_along_best_axis_1e-16_ohm_m2": 22.0, "resistivity_times_mean_free_path_along_worst_axis_1e-16_ohm_m2": 36.7}, "ground_state": {"method": "r²SCAN", "program": "dft", "energy_above_hull_meV_per_atom": 27, "magnetic_order": "none"}, "notes_on_the_results": {"notes": ["The plasma frequency is 3.44 eV in the ab plane and 2.59 along c, with a root mean square of 3.18. On their own k-mesh, these sums have 0.41 states per eV and atom at the Fermi level.", "The resistivity times λ is 22.0 × 10⁻¹⁶ Ω m² in the ab plane and 36.7 along c, with a harmonic mean of 25.4."]}, "run_times": {"this_property": ["r²SCAN single point with band energies, 4 runs (4 atoms, 576 k-points): from 15 s (bands at 99 k-points) to 23 s (bands at 320 k-points) on 4 vCPUs (AMD EPYC), summing to 76 s.", "r²SCAN single point with band energies (4 atoms, 576 k-points, bands at 619 k-points): 8 s on 16 vCPUs (AMD EPYC).", "BoltzTraP2, band interpolation and Boltzmann transport, 3 runs (4 atoms): from 9 s (3 bands, 290 irreducible k-points) to 12 s (4 bands, 619 irreducible k-points) on 4 vCPUs (AMD EPYC), summing to 31 s.", "Together these used 9.3 vCPU-minutes."]}}